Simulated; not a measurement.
{"material": "amorphous Mg₅₀Si₅₀ oxide", "family": "silicate glasses and oxynitrides", "design": {"base": "Si", "second": "Mg", "second_percent": 50, "third": null, "third_percent": 0, "fourth": null, "fourth_percent": 0, "nitrogen": 0}, "nominal_atomic_percent": {"Mg": 20.0, "O": 60.0, "Si": 20.0}, "method": "One cell of this glass, which learned potentials quenched from the melt and DFT then relaxed. One cell's values scatter about the glass's. Springs kept the hot anions from pairing. So fast a quench leaves more disorder than a real glass has, and the composition may really crystallise or unmix. VASP then calculated the cells in r²SCAN+rVV10 at one k-point, without spin. A cell counts as relaxed if no force is over 0.15 eV/Å. A learned potential proposes how the ions follow a strain or a field, and directions in which it slides are pinned. That can leave one cell's modulus a fifth too high. The moduli are Voigt's averages, an upper bound. Neighbours are counted within 1.32 times the cation's usual distance to its three nearest anions, and their means are over the cations. The mean bond length averages each kind of bond's median. The formation energy is from the elements' crystals and molecules, whose runs had their own cutoff and k-meshes, with no correction. The electrons' responses are plain r²SCAN's. The spectrum is of independent electrons on a finer mesh, with the empty bands raised by HSE06's shift. Tauc's line is fitted where α is 30,000 to 200,000 per cm, and no gap is given where it ends well below the cells' lowest transitions. The index is at 633 nm, from ε∞ in a finite field, with that spectrum's dispersion.", "check_against_measurements": {"summary": "Against measurements on dense films and bulk glasses of oxides and oxynitrides, this method's mean error, and its root-mean-square error in a change, were: density 1% low and 5% (45 cases); Young's modulus 18% low and 21% (29 cases); index 1% high and 3% (34 cases); dielectric constant κ 3% low and 37% (76 cases); Tauc gap 13% low and 23% (31 cases, and 1 with no value). Over amorphous materials of all sorts, they were 1% high and 2% for 50 bond lengths, and 1% high and 13% for 53 coordination numbers. No formation energy or thermal conductivity was compared.", "properties": {"density": {"bar": "met", "least_change_taken_as_resolved": "12%"}, "Young's modulus": {"bar": "missed, with an error in a change of 21% (23% among films), against a bar of 11% and 64% for predicting no change", "least_change_taken_as_resolved": "26%"}, "refractive index": {"bar": "missed, with an error in a change of 4.1% among films, against a bar of 3.5% and 19% for predicting no change", "least_change_taken_as_resolved": "7%"}, "dielectric constant κ": {"bar": "missed, with an error in a change of 37% (45% among films), against a bar of 15% and 90% for predicting no change", "least_change_taken_as_resolved": "57%"}, "Tauc gap": {"bar": "missed, with an error in a change of 23%, against a bar of 9% and 39% for predicting no change", "least_change_taken_as_resolved": "26%"}, "mean bond length": {"bar": "missed, with an error in a change of 2.7% among films, against a bar of 2% and 22% for predicting no change", "least_change_taken_as_resolved": "4%"}, "mean coordination number": {"bar": "missed, with an error in a change of 13% (15% among films), against a bar of 10% and 69% for predicting no change", "least_change_taken_as_resolved": "17%"}}}, "atoms_in_the_cell": {"Mg": 20, "O": 60, "Si": 20}, "density_g_per_cm3": 2.701, "youngs_modulus_gpa": 73.818, "mean_coordination": 4.325, "mean_bond_length_angstrom": 1.839, "formation_energy_ev_per_atom": -2.965, "static_dielectric_constant": 6.867, "refractive_index": 1.58, "tauc_gap_ev": 5.649, "bulk_modulus_gpa": 58.232, "shear_modulus_gpa": 28.64, "electronic_dielectric_constant": 2.461, "hse06_gap_between_levels_at_gamma_ev": 4.784, "failures": [], "structure_from_the_learned_potential": {"cubic_cell_side_angstrom": 10.77, "positions_angstrom": {"Mg": [[7.347, 5.644, 3.355], [2.623, 2.044, 3.687], [9.347, 9.91, 0.203], [3.778, 8.357, 8.324], [2.959, 2.311, 0.452], [4.6, 7.131, 5.177], [9.276, 4.733, 8.694], [0.45, 3.957, 0.221], [1.541, 0.554, 9.185], [10.317, 6.584, 1.802], [3.043, 5.074, 9.292], [6.12, 3.146, 8.342], [1.783, 5.511, 6.143], [6.316, 0.443, 8.924], [7.573, 6.493, 6.173], [1.096, 0.845, 6.022], [0.679, 8.769, 6.862], [4.086, 1.72, 6.323], [9.037, 1.879, 1.948], [10.467, 9.274, 3.649]], "O": [[6.07, 6.865, 8.841], [3.194, 0.582, 10.253], [3.236, 8.816, 0.266], [8.524, 10.717, 9.28], [8.607, 5.59, 1.819], [6.282, 2.061, 10.131], [8.717, 9.363, 4.454], [9.722, 3.192, 3.047], [3.024, 0.492, 5.149], [3.347, 5.576, 5.104], [1.796, 1.382, 1.886], [9.188, 3.177, 5.526], [6.313, 10.099, 3.601], [8.328, 7.956, 9.595], [10.744, 7.301, 3.538], [2.692, 4.48, 0.338], [0.858, 2.293, 4.738], [1.36, 2.637, 9.745], [6.494, 8.01, 5.439], [0.767, 5.071, 1.797], [0.49, 10.614, 10.708], [0.887, 7.558, 0.415], [1.947, 4.437, 7.776], [0.202, 10.676, 7.807], [6.689, 7.27, 0.623], [9.078, 9.071, 7.285], [2.78, 6.82, 1.939], [2.123, 1.778, 7.456], [8.852, 1.008, 6.884], [8.042, 3.366, 7.974], [0.037, 7.949, 8.717], [8.756, 6.061, 4.752], [0.069, 5.517, 9.733], [2.399, 6.924, 9.143], [6.297, 5.207, 6.713], [4.25, 6.877, 7.178], [6.986, 1.362, 1.869], [2.626, 9.323, 7.02], [9.309, 3.355, 0.334], [0.364, 6.948, 6.104], [7.883, 5.325, 10.08], [6.851, 3.836, 1.285], [0.319, 4.845, 4.771], [3.532, 8.609, 4.562], [1.003, 9.762, 5.131], [5.548, 1.511, 7.507], [10.487, 3.059, 7.764], [4.576, 2.449, 1.442], [4.959, 10.466, 1.291], [1.481, 9.42, 2.132], [5.038, 9.69, 9.406], [4.05, 2.992, 4.797], [7.422, 9.728, 1.229], [8.846, 6.383, 7.651], [10.111, 0.176, 2.139], [5.524, 5.249, 3.844], [7.19, 7.723, 3.032], [3.085, 4.285, 2.897], [9.277, 8.184, 1.29], [4.785, 4.598, 8.702]], "Si": [[2.367, 5.212, 1.781], [7.709, 8.128, 1.558], [1.332, 3.011, 8.142], [8.224, 4.483, 0.736], [0.86, 0.116, 1.497], [9.343, 10.612, 7.899], [10.422, 3.341, 4.441], [2.162, 8.174, 1.278], [4.136, 4.503, 4.202], [9.235, 7.787, 8.265], [6.043, 2.456, 0.903], [5.308, 5.826, 7.774], [7.195, 6.822, 9.944], [10.352, 6.362, 4.782], [7.231, 8.875, 4.289], [4.146, 10.136, 10.682], [2.699, 9.659, 5.368], [0.897, 6.909, 9.674], [9.05, 2.615, 7.008], [6.344, 10.625, 2.085]]}}, "structure_relaxed_by_dft": {"cubic_cell_side_angstrom": 10.726, "positions_angstrom": {"Mg": [[7.335, 5.614, 3.351], [2.653, 2.052, 3.643], [9.315, 9.867, 0.198], [3.77, 8.314, 8.296], [2.946, 2.301, 0.437], [4.594, 7.088, 5.139], [9.23, 4.7, 8.674], [0.43, 3.918, 0.241], [1.554, 0.532, 9.123], [10.276, 6.559, 1.791], [3.037, 5.061, 9.263], [6.086, 3.097, 8.332], [1.812, 5.544, 6.157], [6.305, 0.413, 8.886], [7.551, 6.463, 6.15], [1.107, 0.853, 5.97], [0.684, 8.76, 6.847], [4.083, 1.699, 6.295], [8.995, 1.861, 1.952], [10.433, 9.253, 3.63]], "O": [[6.005, 6.828, 8.794], [3.196, 0.581, 10.197], [3.226, 8.77, 0.257], [8.493, 10.681, 9.24], [8.567, 5.578, 1.803], [6.234, 2.028, 10.113], [8.696, 9.336, 4.449], [9.685, 3.204, 3.013], [3.026, 0.494, 5.102], [3.33, 5.554, 5.068], [1.779, 1.397, 1.859], [9.165, 3.19, 5.493], [6.28, 10.07, 3.617], [8.256, 7.934, 9.539], [10.725, 7.289, 3.514], [2.7, 4.457, 0.342], [0.875, 2.297, 4.695], [1.355, 2.621, 9.709], [6.47, 7.985, 5.449], [0.764, 5.043, 1.801], [0.505, 10.546, 10.644], [0.889, 7.526, 0.44], [1.935, 4.431, 7.753], [0.201, 10.64, 7.756], [6.625, 7.243, 0.627], [9.033, 9.035, 7.238], [2.791, 6.784, 1.954], [2.122, 1.772, 7.414], [8.802, 1.006, 6.827], [7.99, 3.354, 7.938], [0.023, 7.938, 8.705], [8.738, 6.052, 4.731], [0.049, 5.495, 9.721], [2.38, 6.9, 9.112], [6.254, 5.191, 6.64], [4.181, 6.818, 7.141], [6.956, 1.366, 1.884], [2.633, 9.301, 6.993], [9.245, 3.332, 0.318], [0.372, 6.949, 6.097], [7.824, 5.304, 10.032], [6.787, 3.835, 1.28], [0.344, 4.845, 4.757], [3.527, 8.561, 4.526], [1.005, 9.729, 5.107], [5.53, 1.475, 7.482], [10.435, 3.044, 7.738], [4.532, 2.417, 1.485], [4.927, 10.418, 1.306], [1.492, 9.395, 2.138], [5.042, 9.628, 9.374], [4.074, 2.972, 4.787], [7.389, 9.694, 1.234], [8.818, 6.341, 7.622], [10.065, 0.165, 2.114], [5.511, 5.246, 3.816], [7.164, 7.696, 3.037], [3.073, 4.237, 2.893], [9.235, 8.141, 1.262], [4.763, 4.547, 8.658]], "Si": [[2.366, 5.182, 1.785], [7.667, 8.09, 1.556], [1.323, 3.0, 8.107], [8.166, 4.467, 0.728], [0.864, 0.115, 1.476], [9.299, 10.575, 7.847], [10.398, 3.352, 4.408], [2.17, 8.139, 1.295], [4.135, 4.48, 4.185], [9.186, 7.756, 8.226], [5.996, 2.439, 0.926], [5.266, 5.778, 7.719], [7.129, 6.8, 9.901], [10.333, 6.357, 4.765], [7.206, 8.848, 4.296], [4.141, 10.088, 10.64], [2.701, 9.619, 5.332], [0.879, 6.888, 9.653], [9.0, 2.612, 6.965], [6.313, 10.585, 2.097]]}}, "run_times": ["melt and quench on the learned potential PET-MAD-S 1.6, 6 runs (100 atoms): 4,687 to 4,947 s each on 4 vCPUs (AMD EPYC).", "r²SCAN+rVV10 relaxation in VASP, 6 runs (100 atoms): 198 to 355 s each on 16 vCPUs (AMD EPYC, Intel Xeon).", "r²SCAN response to a field in VASP, 4 runs (100 atoms): 458 to 1,205 s each on 16 vCPUs (AMD EPYC, Intel Xeon).", "r²SCAN+rVV10 force constants in VASP, 4 runs (100 atoms): 346 to 596 s each on 16 vCPUs (AMD EPYC, Intel Xeon).", "r²SCAN+rVV10 elastic constants in VASP, 6 runs (100 atoms): 401 to 882 s each on 16 vCPUs (AMD EPYC, Intel Xeon).", "HSE06 levels in VASP, 4 runs (100 atoms): 88 to 197 s each on 16 vCPUs (AMD EPYC, Intel Xeon).", "r²SCAN optical spectrum in VASP, 4 runs (100 atoms): 349 to 568 s each on 16 vCPUs (AMD EPYC, Intel Xeon)."]}